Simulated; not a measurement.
{"formula": "NdNi9In2", "space_group": "P4/mbm", "property": "magnetic ground state among collinear orders", "method": {"name": "r²SCAN", "program": "our DFT code", "known_error": "On metals of V to Ni other than oxides and halides in our tests, it told rightly whether a magnet has a net moment or is an antiferromagnet in 82 of 96, made strong magnets' net moments 14% too large on average, and gave moments to 13 of 22 that have no magnetic order. Its competing phases and elements may have used any of our builds. Put on one zero, their energies agreed within 0.13 meV per atom in nine of ten, but about one magnetic run in fifty ended in another state."}, "notes": ["The moments are spins alone, and a site's is that within a sphere whose radius is about 0.4 of its atom's shortest bond.", "A label such as Ni1 counts that element's sites, in the structure's order.", "Nd is calculated as trivalent, with its 4f electrons held in the core, so their moment and levels are left out. Its PAW file is pslibrary's, regenerated with an added f projector that was set by agreement with VASP.", "Plain r²SCAN's moments in the antiferromagnetic metals that we tested were about right where the measured ones are large, but 1 to 2 μB too high where those are about 2 μB or less. Plain r²SCAN also gives moments, small or large, to many metals that have no magnetic order."], "caution": "Some of these results are doubtful; see the notes after them.", "values": {"magnetic_order_without_4f_moments": "antiferromagnetic", "kind_of_order_is_decided_in_this_method": true, "net_moment_without_4f_moments_μB_per_formula_unit": 0.0, "site_moments_without_4f_moments_μB": {"Ni1": [0.54, -0.54], "Ni2": [0.63, -0.63], "Ni3": [0.46, -0.46]}, "list_of_orders": [{"order": "the ground state's order (spins opposed in none of the Ni1–Ni2 pairs at 2.45 Å, all of the Ni3–Ni3 pairs at 2.46 Å, none of the Ni2–Ni2 pairs at 2.55 Å and none at 3.60 Å)", "energy_meV_per_magnetic_atom": -8.3}, {"order": "parallel spins", "energy_meV_per_magnetic_atom": 0}, {"order": "spins opposed in none of the Ni3–Ni3 pairs at 2.46 Å, half of the Ni2–Ni2 pairs at 2.55 Å and all at 3.60 Å (0.4 μB on only 2/3 of the Ni)", "energy_meV_per_magnetic_atom": 12.3}]}, "structure": {"cell": {"a": 8.19, "c": 4.877}, "sites": [["Nd", "2a", 0, 0, 0], ["Ni", "2c", 0, 0.5, 0.5], ["Ni", "8j", 0.0661, 0.2089, 0.5], ["Ni", "8k", 0.1758, 0.6758, 0.2534], ["In", "4g", 0.3759, 0.8759, 0]], "relaxed_in": "r²SCAN", "starting_structure": "a calculated one from the Materials Project"}, "ground_state": {"method": "r²SCAN", "program": "our DFT code", "energy_above_hull_meV_per_atom": 0}, "notes_on_the_results": {"notes": ["By their coarse meshes of k-points, the list's energies can be several meV off.", "Spins are parallel out to 2.45 Å, and opposed in all of the Ni3–Ni3 pairs at 2.47 Å and in none of the Ni2–Ni3 pairs at 2.50 Å. The spins form (001) layers 1.2 to 2.5 Å apart, three up and three down.", "This is the lowest state found from 85 collinear starts. The list's distances and energies, per Ni, are from rougher runs with fewer k-points, on the structure relaxed from parallel spins. With the two compared states relaxed and with the full k-points, this state lies 8.4 meV per Ni below parallel spins. The list leaves out further states, from +12.5 up."]}}